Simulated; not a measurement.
{"material": "LaAl₀.₇₅Sc₀.₂₅O₃/PbTiO₃ on PbTiO₃(001)", "family": "junctions of perovskite oxides", "design": {"substrate": "PbTiO3", "face": "001", "first": "LaAl0.75Sc0.25O3", "second": "PbTiO3"}, "junction": "LaAl₀.₇₅Sc₀.₂₅O₃/PbTiO₃ on PbTiO₃(001)", "structure": "perovskite", "substrate": "PbTiO₃", "face": "(001)", "method": {"program": "dft", "version": "0.2.0 for most permittivities and relaxations of superlattices", "settings": "PAW at 520 eV. Each layer is relaxed in r²SCAN as a strained bulk crystal. Its band edges are those of a dielectric-dependent hybrid, which is PBE0 with its share of exact exchange set once to the inverse of the layer's electronic permittivity in r²SCAN. r²SCAN adds the shifts from a finer k-mesh and from spin–orbit coupling. The potentials at the atoms of an r²SCAN superlattice line up the two layers, whose middles are held while the interfaces relax, and the barriers are the mean of its two interfaces'."}, "check_against_measurements": {"summary": "The barrier for holes was compared with five measured junctions (Schafranek et al., 2011; Treske et al., 2015; Baniecki et al., 2017; Kim et al., 2019; Hoffmann et al., 2026), which are too few for a verdict. Two of the five are photoemission values that their authors think 0.3 and 0.4 eV too small, and two more junctions were left out since laboratories disagree. Its mean error was 0.58 eV in a value, more than the measured values' mean size of 0.34 eV, and 0.43 eV in a change between two junctions, which beats predicting no change (0.73 eV) only through one of the five. Two barriers calculated as 1.1 eV were measured as 0.16 and 0.30 eV, and one calculated as −0.54 eV as 0.15 eV. HSE06, which hadn't been chosen beforehand, did better on the same five, with 0.37 eV in a value and 0.16 eV in a change. The barrier for electrons did worse than predicting no change, with a mean error of 1.2 eV on six junctions, whose values were derived from valence offsets and gaps, or from tunnelling fits that their authors call underestimates (Kim et al., 2017 and 2019; Cho et al., 2021). Alloys and the gaps are unchecked.", "properties": {"barrier for holes": {"bar": "missed, with too few cases, an error in a change of 0.43 eV, against a bar of 0.35 and 0.73 for predicting no change, and an error in a value of 0.58 eV, against a bar of 0.17", "least_change_taken_as_resolved": "0.75 eV"}}, "failed": {"barrier for electrons": "an error in a change of 0.83 eV, against a bar of 0.13 and 0.27 for predicting no change"}}, "warnings": "An alloy is one small ordered cell, the interfaces are undoped, and the atoms don't vibrate. Whether a layer could be grown, or would relax its strain, separate or take another structure, is untested. Each bulk layer keeps a centre of inversion, so a ferroelectric is calculated unpolarised. The superlattice's free planes can polarise. In five junctions with a titanate, barring their moves in the plane changed the r²SCAN line-up by up to 0.05 eV. Relaxed in the DFT code's r²SCAN, eleven alloys' lattice constants lay from 0.1% below to 0.8% above the interpolated ones, so an alloy's strains can be out by that much. Two B cations in equal amounts are in rock-salt order, whose gap may be far from a random alloy's. The layers share an AO plane at one interface and a BO₂ plane at the other, and the barriers are the mean of the two. Those planes leave no charge even where the cations' valences differ, so any electron gas is left out.", "definitions": "The barrier for electrons is the second layer's conduction edge less the first's, and that for holes is the first's valence edge less the second's. Of the four methods, the last is the result, and the only one that the check against measurements speaks of. The substrate only sets the lattice in the plane. Strain is positive under tension, against a lattice that in an alloy is interpolated linearly between calculated ones.", "barriers_from_the_first_layer_into_the_second_eV": {"r²SCAN": {"electrons": -2.268, "holes": -0.369}, "HSE06": {"electrons": -2.129, "holes": -0.716}, "dielectric-dependent hybrid": {"electrons": -2.453, "holes": -1.088}, "that hybrid with spin–orbit coupling": {"electrons": -2.498, "holes": -1.08}}, "calculated_alignment": "straddling (type I)", "layers": [{"material": "LaAl₀.₇₅Sc₀.₂₅O₃", "is_an_ordered_model_of_an_alloy": true, "strains_along_the_cell_vectors_in_the_plane_percent": [2.0, 2.0], "principal_strains_in_the_plane_percent": [2.0, 2.0], "strain_along_the_growth_percent": -1.22, "mean_bonds_A": {"Al–O": 1.938, "Sc–O": 2.07}, "mean_B_O_B_angles_degrees": {"in the plane": 162.9, "across the plane": 161.3}, "electronic_permittivity_r2scan": 4.47, "share_of_exact_exchange": 0.224, "orbitals_of_the_edges_r2scan": {"valence": {"O 2p": 0.934, "La 5p": 0.009, "La 5d": 0.041, "La 4f": 0.011}, "conduction": {"O 2s": 0.038, "O 2p": 0.054, "La 5d": 0.682, "La 4f": 0.22}}, "gap_eV": {"r²SCAN": 4.506, "HSE06": 5.526, "dielectric-dependent hybrid": 6.042, "that hybrid with spin–orbit coupling": 6.045}, "structure_before_relaxing_A": {"symbols": ["O", "O", "O", "O", "O", "O", "O", "O", "O", "O", "O", "O", "Al", "Al", "Al", "Sc", "La", "La", "La", "La"], "cell": [[5.564, 0.0, 0.0], [0.0, 5.564, 0.0], [0.0, 0.0, 7.623958]], "positions": [[1.2519, 1.5301, -0.190587], [4.0339, 1.2519, 0.190587], [1.5301, 4.3121, -0.190587], [4.3121, 4.0339, 0.190587], [0.278217, 0.0, 1.90599], [2.503783, 2.782, 1.90599], [1.2519, 1.5301, 4.002567], [4.0339, 1.2519, 3.621392], [1.5301, 4.3121, 4.002567], [4.3121, 4.0339, 3.621392], [-0.278217, 0.0, 5.717969], [3.060217, 2.782, 5.717969], [0.0, 0.0, 0.0], [2.782, 2.782, 0.0], [0.0, 0.0, 3.811979], [2.782, 2.782, 3.811979], [2.782, 0.0, 1.90599], [0.0, 2.782, 1.90599], [2.782, 0.0, 5.717969], [0.0, 2.782, 5.717969]]}, "structure_after_relaxing_A": {"symbols": ["O", "O", "O", "O", "O", "O", "O", "O", "O", "O", "O", "O", "Al", "Al", "Al", "Sc", "La", "La", "La", "La"], "cell": [[5.564, 0.0, 0.0], [0.0, 5.564, 0.0], [0.010565, 0.050439, 7.621059]], "positions": [[1.436724, 1.394615, 7.383962], [4.220306, 1.424739, 0.189905], [1.354259, 4.1897, 7.431154], [4.13784, 4.219824, 0.237096], [0.314917, 0.074522, 1.878003], [2.477877, 2.76886, 1.799915], [1.117054, 1.573849, 4.031919], [4.027532, 1.138679, 3.615404], [1.547032, 4.47576, 4.005655], [4.457511, 4.04059, 3.58914], [5.259647, -0.024083, 5.743055], [3.096688, 2.845579, 5.821143], [0.0, 0.0, -0.0], [2.782, 2.782, -0.0], [0.005282, 0.025219, 3.810529], [2.787282, 2.807219, 3.810529], [2.778613, -0.018907, 1.857736], [0.007581, 2.732648, 1.856566], [2.795951, 0.069346, 5.763322], [0.002983, 2.881791, 5.764493]]}}, {"material": "PbTiO₃", "is_an_ordered_model_of_an_alloy": false, "strains_along_the_cell_vectors_in_the_plane_percent": [0.0, 0.0], "principal_strains_in_the_plane_percent": [-0.0, -0.0], "strain_along_the_growth_percent": -0.04, "mean_bonds_A": {"Ti–O": 1.969}, "mean_B_O_B_angles_degrees": {"in the plane": 175.1, "across the plane": 173.2}, "electronic_permittivity_r2scan": 7.59, "share_of_exact_exchange": 0.132, "orbitals_of_the_edges_r2scan": {"valence": {"O 2p": 0.735, "Pb 6s": 0.264}, "conduction": {"Ti 3d": 0.999}}, "gap_eV": {"r²SCAN": 1.869, "HSE06": 2.681, "dielectric-dependent hybrid": 2.5, "that hybrid with spin–orbit coupling": 2.467}, "structure_before_relaxing_A": {"symbols": ["O", "O", "O", "O", "O", "O", "O", "O", "O", "O", "O", "O", "Ti", "Ti", "Ti", "Ti", "Pb", "Pb", "Pb", "Pb"], "cell": [[5.564, 0.0, 0.0], [0.0, 5.564, 0.0], [0.0, 0.0, 7.869]], "positions": [[1.2519, 1.5301, -0.196717], [4.0339, 1.2519, 0.196717], [1.5301, 4.3121, -0.196717], [4.3121, 4.0339, 0.196717], [0.278211, 0.0, 1.96725], [2.503789, 2.782, 1.96725], [1.2519, 1.5301, 4.131217], [4.0339, 1.2519, 3.737783], [1.5301, 4.3121, 4.131217], [4.3121, 4.0339, 3.737783], [-0.278211, 0.0, 5.90175], [3.060211, 2.782, 5.90175], [0.0, 0.0, 0.0], [2.782, 2.782, 0.0], [0.0, 0.0, 3.9345], [2.782, 2.782, 3.9345], [2.782, 0.0, 1.96725], [0.0, 2.782, 1.96725], [2.782, 0.0, 5.90175], [0.0, 2.782, 5.90175]]}, "structure_after_relaxing_A": {"symbols": ["O", "O", "O", "O", "O", "O", "O", "O", "O", "O", "O", "O", "Ti", "Ti", "Ti", "Ti", "Pb", "Pb", "Pb", "Pb"], "cell": [[5.564, 0.0, 0.0], [0.0, 5.564, 0.0], [0.0, 0.0, 7.865504]], "positions": [[1.386644, 1.395378, 7.780727], [4.168644, 1.386622, 0.084777], [1.395356, 4.177378, 7.780727], [4.177356, 4.168622, 0.084777], [0.11745, 0.000307, 1.966376], [2.66455, 2.782307, 1.966376], [1.386644, 1.395378, 4.017528], [4.168644, 1.386622, 3.847975], [1.395356, 4.177378, 4.017528], [4.177356, 4.168622, 3.847975], [5.44655, -0.000307, 5.899128], [2.89945, 2.781693, 5.899128], [-0.0, 0.0, 0.0], [2.782, 2.782, 0.0], [-0.0, 0.0, 3.932752], [2.782, 2.782, 3.932752], [2.786169, -0.000458, 1.966376], [-0.004169, 2.781542, 1.966376], [2.777831, 0.000458, 5.899128], [0.004169, 2.782458, 5.899128]]}}], "superlattice": {"thicknesses_A": {"LaAl₀.₇₅Sc₀.₂₅O₃": 21.0, "PbTiO₃": 25.6}, "atoms_held": [1, 3, 6, 8, 11, 14, 17, 20, 23, 26, 29, 31, 34, 36, 39, 42, 45, 48, 51, 53, 56, 59, 63, 66, 70, 73, 76, 79, 82, 85, 89, 92, 95, 98, 102, 105, 108, 111, 115, 118], "structure_before_relaxing_A": {"symbols": ["O", "O", "O", "O", "O", "O", "O", "O", "O", "O", "O", "O", "O", "O", "O", "O", "O", "O", "O", "O", "O", "O", "O", "O", "O", "O", "O", "O", "O", "O", "O", "O", "O", "Al", "Al", "Al", "Al", "Al", "Al", "Al", "Al", "Sc", "Sc", "Sc", "La", "La", "La", "La", "La", "La", "La", "La", "La", "La", "La", "O", "O", "O", "O", "O", "O", "O", "O", "O", "O", "O", "O", "O", "O", "O", "O", "O", "O", "O", "O", "O", "O", "O", "O", "O", "O", "O", "O", "O", "O", "O", "O", "O", "O", "O", "O", "O", "O", "O", "Ti", "Ti", "Ti", "Ti", "Ti", "Ti", "Ti", "Ti", "Ti", "Ti", "Ti", "Ti", "Ti", "Pb", "Pb", "Pb", "Pb", "Pb", "Pb", "Pb", "Pb", "Pb", "Pb", "Pb", "Pb", "Pb"], "cell": [[5.564, 0.0, 0.0], [0.0, 5.564, 0.0], [0.029054, 0.138707, 46.5208]], "positions": [[1.455213, 1.482883, 46.283703], [1.436724, 1.394615, 7.383962], [1.447289, 1.445054, 15.005021], [4.230871, 1.475178, 7.810964], [4.241436, 1.525617, 15.432023], [1.372748, 4.277968, 46.330896], [1.354259, 4.1897, 7.431154], [1.364824, 4.240139, 15.052213], [4.148405, 4.270263, 7.858155], [4.15897, 4.320702, 15.479214], [0.314917, 0.074522, 1.878003], [0.325482, 0.124961, 9.499062], [0.336047, 0.1754, 17.120121], [2.477877, 2.76886, 1.799915], [2.488442, 2.819299, 9.420974], [2.499007, 2.869738, 17.042033], [1.117054, 1.573849, 4.031919], [1.127619, 1.624288, 11.652978], [1.138184, 1.674727, 19.274037], [4.027532, 1.138679, 3.615404], [4.038097, 1.189118, 11.236463], [4.048662, 1.239557, 18.857522], [1.547032, 4.47576, 4.005655], [1.557597, 4.526199, 11.626714], [1.568162, 4.576638, 19.247773], [4.457511, 4.04059, 3.58914], [4.468076, 4.091029, 11.210199], [4.478641, 4.141468, 18.831258], [5.259647, 5.539917, 5.743055], [5.270212, 5.590356, 13.364114], [3.096688, 2.845579, 5.821143], [3.107253, 2.896018, 13.442202], [3.117818, 2.946457, 21.063261], [0.0, 0.0, 0.0], [0.010565, 0.050439, 7.621059], [0.02113, 0.100878, 15.242118], [2.792565, 2.832439, 7.621059], [2.80313, 2.882878, 15.242118], [0.005282, 0.025219, 3.810529], [0.015847, 0.075658, 11.431588], [0.026412, 0.126097, 19.052647], [2.787282, 2.807219, 3.810529], [2.797847, 2.857658, 11.431588], [2.808412, 2.908097, 19.052647], [2.778613, 5.545093, 1.857736], [2.789178, 0.031532, 9.478795], [2.799743, 0.081971, 17.099854], [0.007581, 2.732648, 1.856566], [0.018146, 2.783087, 9.477625], [0.028711, 2.833526, 17.098684], [2.795951, 0.069346, 5.763322], [2.806516, 0.119785, 13.384381], [5.566983, 2.881791, 5.764493], [0.013548, 2.93223, 13.385552], [0.024113, 2.982669, 21.006611], [1.415698, 1.534085, 22.839511], [1.415698, 1.534085, 30.705015], [1.415698, 1.534085, 38.570519], [4.197698, 1.525329, 23.009065], [4.197698, 1.525329, 30.874569], [4.197698, 1.525329, 38.740073], [4.168644, 1.386622, 0.084777], [1.42441, 4.316085, 22.839511], [1.42441, 4.316085, 30.705015], [1.42441, 4.316085, 38.570519], [4.20641, 4.307329, 23.009065], [4.20641, 4.307329, 30.874569], [4.20641, 4.307329, 38.740073], [4.177356, 4.168622, 0.084777], [0.146504, 0.139014, 24.890664], [0.146504, 0.139014, 32.756168], [0.146504, 0.139014, 40.621672], [2.693604, 2.921014, 24.890664], [2.693604, 2.921014, 32.756168], [2.693604, 2.921014, 40.621672], [1.415698, 1.534085, 26.941816], [1.415698, 1.534085, 34.80732], [1.415698, 1.534085, 42.672824], [4.197698, 1.525329, 26.772263], [4.197698, 1.525329, 34.637767], [4.197698, 1.525329, 42.503271], [1.42441, 4.316085, 26.941816], [1.42441, 4.316085, 34.80732], [1.42441, 4.316085, 42.672824], [4.20641, 4.307329, 26.772263], [4.20641, 4.307329, 34.637767], [4.20641, 4.307329, 42.503271], [5.475604, 0.1384, 20.957912], [5.475604, 0.1384, 28.823416], [5.475604, 0.1384, 36.68892], [5.475604, 0.1384, 44.554424], [2.928504, 2.9204, 28.823416], [2.928504, 2.9204, 36.68892], [2.928504, 2.9204, 44.554424], [0.029054, 0.138707, 22.924288], [0.029054, 0.138707, 30.789792], [0.029054, 0.138707, 38.655296], [2.811054, 2.920707, 22.924288], [2.811054, 2.920707, 30.789792], [2.811054, 2.920707, 38.655296], [2.782, 2.782, 0.0], [0.029054, 0.138707, 26.85704], [0.029054, 0.138707, 34.722544], [0.029054, 0.138707, 42.588048], [2.811054, 2.920707, 26.85704], [2.811054, 2.920707, 34.722544], [2.811054, 2.920707, 42.588048], [2.815223, 0.138249, 24.890664], [2.815223, 0.138249, 32.756168], [2.815223, 0.138249, 40.621672], [0.024885, 2.920249, 24.890664], [0.024885, 2.920249, 32.756168], [5.588885, 2.920249, 40.621672], [2.806885, 0.139165, 20.957912], [2.806885, 0.139165, 28.823416], [2.806885, 0.139165, 36.68892], [2.806885, 0.139165, 44.554424], [0.033223, 2.921165, 28.823416], [0.033223, 2.921165, 36.68892], [0.033223, 2.921165, 44.554424]]}, "structure_after_relaxing_A": {"symbols": ["O", "O", "O", "O", "O", "O", "O", "O", "O", "O", "O", "O", "O", "O", "O", "O", "O", "O", "O", "O", "O", "O", "O", "O", "O", "O", "O", "O", "O", "O", "O", "O", "O", "Al", "Al", "Al", "Al", "Al", "Al", "Al", "Al", "Sc", "Sc", "Sc", "La", "La", "La", "La", "La", "La", "La", "La", "La", "La", "La", "O", "O", "O", "O", "O", "O", "O", "O", "O", "O", "O", "O", "O", "O", "O", "O", "O", "O", "O", "O", "O", "O", "O", "O", "O", "O", "O", "O", "O", "O", "O", "O", "O", "O", "O", "O", "O", "O", "O", "Ti", "Ti", "Ti", "Ti", "Ti", "Ti", "Ti", "Ti", "Ti", "Ti", "Ti", "Ti", "Ti", "Pb", "Pb", "Pb", "Pb", "Pb", "Pb", "Pb", "Pb", "Pb", "Pb", "Pb", "Pb", "Pb"], "cell": [[5.564, 0.0, 0.0], [0.0, 5.564, 0.0], [0.029054, 0.138707, 46.5208]], "positions": [[1.483635, 1.44026, 46.417162], [1.436724, 1.394615, 7.383962], [1.450569, 1.439446, 14.991211], [4.230871, 1.475178, 7.810964], [4.245428, 1.532329, 15.407779], [1.358436, 4.255681, 46.451357], [1.354259, 4.1897, 7.431154], [1.359645, 4.234167, 15.057851], [4.148405, 4.270263, 7.858155], [4.146134, 4.327905, 15.473336], [0.270414, 0.063088, 1.892524], [0.325482, 0.124961, 9.499062], [0.315976, 0.190379, 17.090316], [2.521843, 2.770723, 1.836087], [2.488442, 2.819299, 9.420974], [2.509971, 2.833366, 17.028491], [1.102278, 1.583928, 4.017799], [1.127619, 1.624288, 11.652978], [1.105856, 1.688042, 19.240202], [4.001723, 1.116218, 3.63354], [4.038097, 1.189118, 11.236463], [4.081108, 1.270132, 18.83249], [1.559081, 4.485866, 4.000808], [1.557597, 4.526199, 11.626714], [1.519623, 4.533862, 19.121913], [4.475458, 4.013045, 3.611615], [4.468076, 4.091029, 11.210199], [4.45897, 4.147642, 18.826056], [5.265538, 5.54053, 5.744644], [5.270212, 5.590356, 13.364114], [3.093253, 2.845596, 5.830984], [3.107253, 2.896018, 13.442202], [3.082539, 2.995017, 21.065087], [0.006794, 0.014956, -0.004103], [0.010565, 0.050439, 7.621059], [0.015567, 0.107631, 15.229834], [2.792565, 2.832439, 7.621059], [2.805255, 2.877417, 15.234524], [-0.003257, 0.019142, 3.814344], [0.015847, 0.075658, 11.431588], [0.018196, 0.123851, 18.989822], [2.792649, 2.808081, 3.840644], [2.797847, 2.857658, 11.431588], [2.791085, 2.892846, 19.030831], [2.762318, 5.558792, 1.843504], [2.789178, 0.031532, 9.478795], [2.795664, 0.085261, 17.085488], [0.008802, 2.72696, 1.850007], [0.018146, 2.783087, 9.477625], [0.028439, 2.843198, 17.088992], [2.797169, 0.067489, 5.76734], [2.806516, 0.119785, 13.384381], [5.568546, 2.880034, 5.768797], [0.013548, 2.93223, 13.385552], [-0.035954, 2.979396, 20.970927], [1.466767, 1.539735, 22.754949], [1.415698, 1.534085, 30.705015], [1.448767, 1.455204, 38.57642], [4.330548, 1.625042, 22.966331], [4.197698, 1.525329, 30.874569], [4.198365, 1.477667, 38.721144], [4.225092, 1.392123, 0.190515], [1.402224, 4.26472, 22.802336], [1.42441, 4.316085, 30.705015], [1.408461, 4.238882, 38.571203], [4.239842, 4.335531, 23.07722], [4.20641, 4.307329, 30.874569], [4.213203, 4.252346, 38.727216], [4.162812, 4.195124, 0.202862], [0.218906, 0.178572, 24.90226], [0.146504, 0.139014, 32.756168], [0.146004, 0.043362, 40.625104], [2.808893, 2.880336, 24.905035], [2.693604, 2.921014, 32.756168], [2.716132, 2.827294, 40.623906], [1.503145, 1.512276, 26.948153], [1.415698, 1.534085, 34.80732], [1.446334, 1.450026, 42.679825], [4.274993, 1.556579, 26.817616], [4.197698, 1.525329, 34.637767], [4.18658, 1.460632, 42.523854], [1.501215, 4.337478, 26.914417], [1.42441, 4.316085, 34.80732], [1.409667, 4.23609, 42.673931], [4.270459, 4.305172, 26.786717], [4.20641, 4.307329, 34.637767], [4.231112, 4.235629, 42.513776], [5.434576, 0.038621, 20.975444], [5.571286, 0.12864, 28.826562], [5.475604, 0.1384, 36.68892], [5.478121, 0.05291, 44.591032], [2.965557, 2.934656, 28.831211], [2.928504, 2.9204, 36.68892], [2.95251, 2.857111, 44.537157], [-0.095534, 0.151081, 22.884534], [0.029054, 0.138707, 30.789792], [0.013678, 0.240243, 38.671303], [2.711386, 2.925776, 22.946509], [2.811054, 2.920707, 30.789792], [2.807734, 3.016294, 38.635672], [2.759925, 2.804388, -0.07925], [-0.08631, 0.150159, 26.847081], [0.029054, 0.138707, 34.722544], [-0.000161, 0.260929, 42.658938], [2.701739, 2.924261, 26.877721], [2.811054, 2.920707, 34.722544], [2.806616, 3.038828, 42.555505], [2.605996, 0.161617, 24.932748], [2.815223, 0.138249, 32.756168], [2.757316, 0.352814, 40.621152], [-0.184398, 2.943622, 24.902198], [0.024885, 2.920249, 32.756168], [5.575823, 3.154421, 40.619498], [2.707146, 0.134549, 20.874752], [2.650215, 0.140471, 28.844798], [2.806885, 0.139165, 36.68892], [2.755115, 0.314383, 44.546812], [-0.101652, 2.930829, 28.836808], [0.033223, 2.921165, 36.68892], [0.014636, 3.122112, 44.539514]]}}, "run_times": ["r²SCAN relaxation of a strained layer in the DFT code, 4 runs (20 atoms): 33 to 68 s each on 16 vCPUs (AMD EPYC, Intel Xeon).", "r²SCAN bands and permittivity of a strained layer in the DFT code, 2 runs (20 atoms): 102 to 109 s each on 16 vCPUs (AMD EPYC, Intel Xeon).", "r²SCAN, HSE06, dielectric-dependent hybrid and spin–orbit levels of a strained layer in the DFT code, 2 runs (20 atoms): 115 to 185 s each on 16 vCPUs (AMD EPYC).", "r²SCAN relaxation of the superlattice (120 atoms): 262 s on 16 vCPUs (AMD EPYC)."]}